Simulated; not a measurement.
{"series": "XPS lines: the dangling bonds of one stack, in a stack of HfO₂ on GaN(0001)", "what_changes": "its site. The atom with the hole differs too, as each member says", "about": "These values are gathered from the members' own records, and the series may have further members that aren't given here. A pair of members is compared in the methods that have both. The methods disagree on it if two put it in opposite orders, each by more than any stated margin, and it's otherwise too close to tell if one is within that margin. Signs are counted likewise. A percentage is null where the mean size is within the margin. Agreement between methods doesn't show that they're right.", "quantities": [{"quantity": "the change that the defect makes in an atom's Ga 2p binding energy, in eV, with the defect in charge 0", "methods_and_checks": ["XPS binding energies by ΔSCF in VASP 6.6.1, with plane waves to 420 eV and PAW potentials, in the screened hybrid HSE06, the meta-GGA r²SCAN and the GGA PBEsol, each self-consistent. A binding energy is the total energy with one core electron taken from one atom, less the ground state's, with the atoms held. The valence electrons relax about the hole. The hole is spherical and has no spin, and the other core electrons are frozen, so there are no multiplets, spin–orbit splittings, satellites or widths. The structures were relaxed beforehand in our DFT code's HSE06. The runs have the one k-point (¼, ¼, ¼). The electron leaves the cell, and the hole's periodic images are removed by this study's own solution of Komsa and Pasquarello's model, with the layers' calculated optical permittivities. That leaves a lone hole at its nearest interface, with the thick layer on each side going on for ever, and with any layer of under 8.5 Å between them as it is. No layer has free carriers. The defect has the lowest form that a search found near its site, from starts that were built by rule or proposed by learned potentials. It's named as it was built, and its bonds show what it became. Only a few of the added and near atoms have a hole. Most near ones were picked for a bond to an added atom or for the largest change of their potential in our DFT code, so they aren't typical. Each charge has the spin that a search for lower electronic states found in our DFT code, and keeps it with the hole. Of the charges that stayed at the defect, those given are up to three that HSE06 has lowest as the Fermi level crosses the gap of GaN, with the one at its top, and the neutral one of a bare O vacancy. None under −4 was tried, and those over +4 only for some impurities and added protons. The defect's own images are removed by that model too, with static permittivities, and its cell is lined up with the clean stack at the far atoms. Each binding energy is calculated as a difference from the same line in a gas. A shift uses no measured value. The valence edge of GaN is its bulk's, at the layer's middle in the clean stack, in each functional's own bands, and a crystal's includes spin–orbit coupling. Its distance from this cell's last filled level is our DFT code's, with r²SCAN's for PBEsol. A measurement from the Fermi level is higher by that level's height over the edge. Against measurements, this study's HSE06 values (r²SCAN's at metals) were off on average by 0.32 eV (28.4%) in 55 shifts of atoms at interfaces or defects (with the right sign in 50 of the 51 of 0.3 eV or more), 0.33 eV (12.1%) in 16 shifts between layers (with the right sign in 16 of the 16 of 0.3 eV or more) and 0.42 eV (42% of a typical shift of 1 eV) in 38 lines counted from another element's or from a metal's Fermi level. Our marks are 25% with nine right signs in ten for each of the first two groups, and 0.5 eV for the third. By those, the first misses. Without GeO₂'s values, whose miss led us to change Ge's PAW file, the first group was 0.29 eV (26.6%) off, and the first misses. 49 more measured values have no calculated one. A measured peak's assignment to a bonding is itself often inferred, and some were measured on another shell, as Ga's and Ge's 3d. Of the shifts in the first two groups, Ga's 6 were 0.39 eV (55%) off, too small. As a test of the frozen core, HSE06's shifts between gas molecules were set against all-electron ΔSCF in PySCF: Ga 2p was, on average over 2 shifts, 0.08 eV (5%) too large. Each value is one atom's, in one small model, and atoms of one bonding differ by a few tenths of an eV in a glass. The core is frozen but for the hole."], "members": [{"member": "a dangling bond on Ga, backed by three N (built at H165), 0.7 Å into the GaN from interface 1: Ga150, 0.0 Å from the defect's centre, with bonds to three N", "HSE06": 0.01, "r²SCAN": -0.04, "PBEsol": -0.01}, {"member": "a dangling bond on N, backed by three Ga (built at H167), 1.2 Å into the GaN from interface 2: Ga25, 2.0 Å from the defect's centre, with bonds to four N", "HSE06": -0.09}]}, {"quantity": "the change that the defect makes in an atom's Ga 2p binding energy, in eV, with the defect in charge +1", "methods_and_checks": ["XPS binding energies by ΔSCF in VASP 6.6.1, with plane waves to 420 eV and PAW potentials, in the screened hybrid HSE06, the meta-GGA r²SCAN and the GGA PBEsol, each self-consistent. A binding energy is the total energy with one core electron taken from one atom, less the ground state's, with the atoms held. The valence electrons relax about the hole. The hole is spherical and has no spin, and the other core electrons are frozen, so there are no multiplets, spin–orbit splittings, satellites or widths. The structures were relaxed beforehand in our DFT code's HSE06. The runs have the one k-point (¼, ¼, ¼). The electron leaves the cell, and the hole's periodic images are removed by this study's own solution of Komsa and Pasquarello's model, with the layers' calculated optical permittivities. That leaves a lone hole at its nearest interface, with the thick layer on each side going on for ever, and with any layer of under 8.5 Å between them as it is. No layer has free carriers. The defect has the lowest form that a search found near its site, from starts that were built by rule or proposed by learned potentials. It's named as it was built, and its bonds show what it became. Only a few of the added and near atoms have a hole. Most near ones were picked for a bond to an added atom or for the largest change of their potential in our DFT code, so they aren't typical. Each charge has the spin that a search for lower electronic states found in our DFT code, and keeps it with the hole. Of the charges that stayed at the defect, those given are up to three that HSE06 has lowest as the Fermi level crosses the gap of GaN, with the one at its top, and the neutral one of a bare O vacancy. None under −4 was tried, and those over +4 only for some impurities and added protons. The defect's own images are removed by that model too, with static permittivities, and its cell is lined up with the clean stack at the far atoms. Each binding energy is calculated as a difference from the same line in a gas. A shift uses no measured value. The valence edge of GaN is its bulk's, at the layer's middle in the clean stack, in each functional's own bands, and a crystal's includes spin–orbit coupling. Its distance from this cell's last filled level is our DFT code's, with r²SCAN's for PBEsol. A measurement from the Fermi level is higher by that level's height over the edge. Against measurements, this study's HSE06 values (r²SCAN's at metals) were off on average by 0.32 eV (28.4%) in 55 shifts of atoms at interfaces or defects (with the right sign in 50 of the 51 of 0.3 eV or more), 0.33 eV (12.1%) in 16 shifts between layers (with the right sign in 16 of the 16 of 0.3 eV or more) and 0.42 eV (42% of a typical shift of 1 eV) in 38 lines counted from another element's or from a metal's Fermi level. Our marks are 25% with nine right signs in ten for each of the first two groups, and 0.5 eV for the third. By those, the first misses. Without GeO₂'s values, whose miss led us to change Ge's PAW file, the first group was 0.29 eV (26.6%) off, and the first misses. 49 more measured values have no calculated one. A measured peak's assignment to a bonding is itself often inferred, and some were measured on another shell, as Ga's and Ge's 3d. Of the shifts in the first two groups, Ga's 6 were 0.39 eV (55%) off, too small. As a test of the frozen core, HSE06's shifts between gas molecules were set against all-electron ΔSCF in PySCF: Ga 2p was, on average over 2 shifts, 0.08 eV (5%) too large. Each value is one atom's, in one small model, and atoms of one bonding differ by a few tenths of an eV in a glass. The core is frozen but for the hole."], "members": [{"member": "a dangling bond on Ga, backed by three N (built at H165), 1.2 Å into the GaN from interface 1: Ga150, 0.0 Å from the defect's centre, with bonds to three N", "HSE06": 1.59, "r²SCAN": 1.47, "PBEsol": 1.42}, {"member": "a dangling bond on N, backed by three Ga (built at H166), 0.9 Å into the GaN from interface 2: Ga23, 2.0 Å from the defect's centre, with bonds to four N", "note": "With the defect in charge +1, the defect has rebonded, and left the site at which it was built.", "HSE06": 0.2, "r²SCAN": 0.18, "PBEsol": 0.17}], "agreement": {"margin": 0.1, "all methods": {"on_each_member's_sign": {"agree": 2, "disagree": 0}, "on_each_pair's_order": {"agree": 1, "disagree": 0}}, "r²SCAN against HSE06": {"on_each_member's_sign": {"agree": 2, "disagree": 0}, "on_each_pair's_order": {"agree": 1, "disagree": 0}, "mean_difference": -0.07, "mean_absolute_difference_as_percent_of_the_mean_size": 7.8, "mean_absolute_difference_in_changes_between_members_as_percent_of_their_mean_size": 7.2}, "PBEsol against HSE06": {"on_each_member's_sign": {"agree": 2, "disagree": 0}, "on_each_pair's_order": {"agree": 1, "disagree": 0}, "mean_difference": -0.1, "mean_absolute_difference_as_percent_of_the_mean_size": 11.2, "mean_absolute_difference_in_changes_between_members_as_percent_of_their_mean_size": 10.1}}}, {"quantity": "the change that the defect makes in an atom's N 1s binding energy, in eV, with the defect in charge +1", "methods_and_checks": ["XPS binding energies by ΔSCF in VASP 6.6.1, with plane waves to 420 eV and PAW potentials, in the screened hybrid HSE06, the meta-GGA r²SCAN and the GGA PBEsol, each self-consistent. A binding energy is the total energy with one core electron taken from one atom, less the ground state's, with the atoms held. The valence electrons relax about the hole. The hole is spherical and has no spin, and the other core electrons are frozen, so there are no multiplets, spin–orbit splittings, satellites or widths. The structures were relaxed beforehand in our DFT code's HSE06. The runs have the one k-point (¼, ¼, ¼). The electron leaves the cell, and the hole's periodic images are removed by this study's own solution of Komsa and Pasquarello's model, with the layers' calculated optical permittivities. That leaves a lone hole at its nearest interface, with the thick layer on each side going on for ever, and with any layer of under 8.5 Å between them as it is. No layer has free carriers. The defect has the lowest form that a search found near its site, from starts that were built by rule or proposed by learned potentials. It's named as it was built, and its bonds show what it became. Only a few of the added and near atoms have a hole. Most near ones were picked for a bond to an added atom or for the largest change of their potential in our DFT code, so they aren't typical. Each charge has the spin that a search for lower electronic states found in our DFT code, and keeps it with the hole. Of the charges that stayed at the defect, those given are up to three that HSE06 has lowest as the Fermi level crosses the gap of GaN, with the one at its top, and the neutral one of a bare O vacancy. None under −4 was tried, and those over +4 only for some impurities and added protons. The defect's own images are removed by that model too, with static permittivities, and its cell is lined up with the clean stack at the far atoms. Each binding energy is calculated as a difference from the same line in a gas, and put on an absolute scale by the measured N 1s at 405.56 eV in NH₃ (as given in Huang, J. Chem. Theory Comput., 20, 7990, 2024). A shift uses no measured value. The valence edge of GaN is its bulk's, at the layer's middle in the clean stack, in each functional's own bands, and a crystal's includes spin–orbit coupling. Its distance from this cell's last filled level is our DFT code's, with r²SCAN's for PBEsol. A measurement from the Fermi level is higher by that level's height over the edge. Against measurements, this study's HSE06 values (r²SCAN's at metals) were off on average by 0.32 eV (28.4%) in 55 shifts of atoms at interfaces or defects (with the right sign in 50 of the 51 of 0.3 eV or more), 0.33 eV (12.1%) in 16 shifts between layers (with the right sign in 16 of the 16 of 0.3 eV or more) and 0.42 eV (42% of a typical shift of 1 eV) in 38 lines counted from another element's or from a metal's Fermi level. Our marks are 25% with nine right signs in ten for each of the first two groups, and 0.5 eV for the third. By those, the first misses. Without GeO₂'s values, whose miss led us to change Ge's PAW file, the first group was 0.29 eV (26.6%) off, and the first misses. 49 more measured values have no calculated one. A measured peak's assignment to a bonding is itself often inferred, and some were measured on another shell, as Ga's and Ge's 3d. As a test of the frozen core, HSE06's shifts between gas molecules were set against all-electron ΔSCF in PySCF: N 1s was, on average over 5 shifts, 0.07 eV (2%) off. Each value is one atom's, in one small model, and atoms of one bonding differ by a few tenths of an eV in a glass. The core is frozen but for the hole."], "members": [{"member": "a dangling bond on Ga, backed by three N (built at H165), 1.2 Å into the GaN from interface 1: N135, 1.9 Å from the defect's centre, with bonds to four Ga", "HSE06": 0.79, "r²SCAN": 0.75, "PBEsol": 0.71}, {"member": "a dangling bond on N, backed by three Ga (built at H166), 0.9 Å into the GaN from interface 2: N2, 0.0 Å from the defect's centre, with bonds to three Ga and one O", "note": "With the defect in charge +1, the defect has rebonded, and left the site at which it was built.", "HSE06": 1.4, "r²SCAN": 1.35, "PBEsol": 1.38}], "agreement": {"margin": 0.1, "all methods": {"on_each_member's_sign": {"agree": 2, "disagree": 0}, "on_each_pair's_order": {"agree": 1, "disagree": 0}}, "r²SCAN against HSE06": {"on_each_member's_sign": {"agree": 2, "disagree": 0}, "on_each_pair's_order": {"agree": 1, "disagree": 0}, "mean_difference": -0.045, "mean_absolute_difference_as_percent_of_the_mean_size": 4.1, "mean_absolute_difference_in_changes_between_members_as_percent_of_their_mean_size": 1.6}, "PBEsol against HSE06": {"on_each_member's_sign": {"agree": 2, "disagree": 0}, "on_each_pair's_order": {"agree": 1, "disagree": 0}, "mean_difference": -0.05, "mean_absolute_difference_as_percent_of_the_mean_size": 4.6, "mean_absolute_difference_in_changes_between_members_as_percent_of_their_mean_size": 9.8}}}, {"quantity": "the change that the defect makes in an atom's Ga 2p binding energy, in eV, with the defect in charge −1", "methods_and_checks": ["XPS binding energies by ΔSCF in VASP 6.6.1, with plane waves to 420 eV and PAW potentials, in the screened hybrid HSE06, the meta-GGA r²SCAN and the GGA PBEsol, each self-consistent. A binding energy is the total energy with one core electron taken from one atom, less the ground state's, with the atoms held. The valence electrons relax about the hole. The hole is spherical and has no spin, and the other core electrons are frozen, so there are no multiplets, spin–orbit splittings, satellites or widths. The structures were relaxed beforehand in our DFT code's HSE06. The runs have the one k-point (¼, ¼, ¼). The electron leaves the cell, and the hole's periodic images are removed by this study's own solution of Komsa and Pasquarello's model, with the layers' calculated optical permittivities. That leaves a lone hole at its nearest interface, with the thick layer on each side going on for ever, and with any layer of under 8.5 Å between them as it is. No layer has free carriers. The defect has the lowest form that a search found near its site, from starts that were built by rule or proposed by learned potentials. It's named as it was built, and its bonds show what it became. Only a few of the added and near atoms have a hole. Most near ones were picked for a bond to an added atom or for the largest change of their potential in our DFT code, so they aren't typical. Each charge has the spin that a search for lower electronic states found in our DFT code, and keeps it with the hole. Of the charges that stayed at the defect, those given are up to three that HSE06 has lowest as the Fermi level crosses the gap of GaN, with the one at its top, and the neutral one of a bare O vacancy. None under −4 was tried, and those over +4 only for some impurities and added protons. The defect's own images are removed by that model too, with static permittivities, and its cell is lined up with the clean stack at the far atoms. Each binding energy is calculated as a difference from the same line in a gas. A shift uses no measured value. The valence edge of GaN is its bulk's, at the layer's middle in the clean stack, in each functional's own bands, and a crystal's includes spin–orbit coupling. Its distance from this cell's last filled level is our DFT code's, with r²SCAN's for PBEsol. A measurement from the Fermi level is higher by that level's height over the edge. Against measurements, this study's HSE06 values (r²SCAN's at metals) were off on average by 0.32 eV (28.4%) in 55 shifts of atoms at interfaces or defects (with the right sign in 50 of the 51 of 0.3 eV or more), 0.33 eV (12.1%) in 16 shifts between layers (with the right sign in 16 of the 16 of 0.3 eV or more) and 0.42 eV (42% of a typical shift of 1 eV) in 38 lines counted from another element's or from a metal's Fermi level. Our marks are 25% with nine right signs in ten for each of the first two groups, and 0.5 eV for the third. By those, the first misses. Without GeO₂'s values, whose miss led us to change Ge's PAW file, the first group was 0.29 eV (26.6%) off, and the first misses. 49 more measured values have no calculated one. A measured peak's assignment to a bonding is itself often inferred, and some were measured on another shell, as Ga's and Ge's 3d. Of the shifts in the first two groups, Ga's 6 were 0.39 eV (55%) off, too small. As a test of the frozen core, HSE06's shifts between gas molecules were set against all-electron ΔSCF in PySCF: Ga 2p was, on average over 2 shifts, 0.08 eV (5%) too large. Each value is one atom's, in one small model, and atoms of one bonding differ by a few tenths of an eV in a glass. The core is frozen but for the hole."], "members": [{"member": "a dangling bond on N, backed by three Ga (built at H166), 1.1 Å into the GaN from interface 2: Ga23, 1.9 Å from the defect's centre, with bonds to four N", "HSE06": -0.73, "r²SCAN": -0.7, "PBEsol": -0.66}, {"member": "a dangling bond on N, backed by three Ga (built at H167), 0.9 Å into the GaN from interface 2: Ga25, 1.9 Å from the defect's centre, with bonds to four N", "HSE06": -0.74, "r²SCAN": -0.71, "PBEsol": -0.67}], "agreement": {"margin": 0.1, "all methods": {"on_each_member's_sign": {"agree": 2, "disagree": 0}, "on_each_pair's_order": {"agree": 0, "disagree": 0, "too_close_to_tell": 1}}, "r²SCAN against HSE06": {"on_each_member's_sign": {"agree": 2, "disagree": 0}, "on_each_pair's_order": {"agree": 0, "disagree": 0, "too_close_to_tell": 1}, "mean_difference": 0.03, "mean_absolute_difference_as_percent_of_the_mean_size": 4.1, "mean_absolute_difference_in_changes_between_members_as_percent_of_their_mean_size": null}, "PBEsol against HSE06": {"on_each_member's_sign": {"agree": 2, "disagree": 0}, "on_each_pair's_order": {"agree": 0, "disagree": 0, "too_close_to_tell": 1}, "mean_difference": 0.07, "mean_absolute_difference_as_percent_of_the_mean_size": 9.5, "mean_absolute_difference_in_changes_between_members_as_percent_of_their_mean_size": null}}}, {"quantity": "the change that the defect makes in an atom's N 1s binding energy, in eV, with the defect in charge −1", "methods_and_checks": ["XPS binding energies by ΔSCF in VASP 6.6.1, with plane waves to 420 eV and PAW potentials, in the screened hybrid HSE06, the meta-GGA r²SCAN and the GGA PBEsol, each self-consistent. A binding energy is the total energy with one core electron taken from one atom, less the ground state's, with the atoms held. The valence electrons relax about the hole. The hole is spherical and has no spin, and the other core electrons are frozen, so there are no multiplets, spin–orbit splittings, satellites or widths. The structures were relaxed beforehand in our DFT code's HSE06. The runs have the one k-point (¼, ¼, ¼). The electron leaves the cell, and the hole's periodic images are removed by this study's own solution of Komsa and Pasquarello's model, with the layers' calculated optical permittivities. That leaves a lone hole at its nearest interface, with the thick layer on each side going on for ever, and with any layer of under 8.5 Å between them as it is. No layer has free carriers. The defect has the lowest form that a search found near its site, from starts that were built by rule or proposed by learned potentials. It's named as it was built, and its bonds show what it became. Only a few of the added and near atoms have a hole. Most near ones were picked for a bond to an added atom or for the largest change of their potential in our DFT code, so they aren't typical. Each charge has the spin that a search for lower electronic states found in our DFT code, and keeps it with the hole. Of the charges that stayed at the defect, those given are up to three that HSE06 has lowest as the Fermi level crosses the gap of GaN, with the one at its top, and the neutral one of a bare O vacancy. None under −4 was tried, and those over +4 only for some impurities and added protons. The defect's own images are removed by that model too, with static permittivities, and its cell is lined up with the clean stack at the far atoms. Each binding energy is calculated as a difference from the same line in a gas, and put on an absolute scale by the measured N 1s at 405.56 eV in NH₃ (as given in Huang, J. Chem. Theory Comput., 20, 7990, 2024). A shift uses no measured value. The valence edge of GaN is its bulk's, at the layer's middle in the clean stack, in each functional's own bands, and a crystal's includes spin–orbit coupling. Its distance from this cell's last filled level is our DFT code's, with r²SCAN's for PBEsol. A measurement from the Fermi level is higher by that level's height over the edge. Against measurements, this study's HSE06 values (r²SCAN's at metals) were off on average by 0.32 eV (28.4%) in 55 shifts of atoms at interfaces or defects (with the right sign in 50 of the 51 of 0.3 eV or more), 0.33 eV (12.1%) in 16 shifts between layers (with the right sign in 16 of the 16 of 0.3 eV or more) and 0.42 eV (42% of a typical shift of 1 eV) in 38 lines counted from another element's or from a metal's Fermi level. Our marks are 25% with nine right signs in ten for each of the first two groups, and 0.5 eV for the third. By those, the first misses. Without GeO₂'s values, whose miss led us to change Ge's PAW file, the first group was 0.29 eV (26.6%) off, and the first misses. 49 more measured values have no calculated one. A measured peak's assignment to a bonding is itself often inferred, and some were measured on another shell, as Ga's and Ge's 3d. As a test of the frozen core, HSE06's shifts between gas molecules were set against all-electron ΔSCF in PySCF: N 1s was, on average over 5 shifts, 0.07 eV (2%) off. Each value is one atom's, in one small model, and atoms of one bonding differ by a few tenths of an eV in a glass. The core is frozen but for the hole."], "members": [{"member": "a dangling bond on N, backed by three Ga (built at H166), 1.1 Å into the GaN from interface 2: N2, 0.0 Å from the defect's centre, with bonds to three Ga", "HSE06": -2.09, "r²SCAN": -2.04, "PBEsol": -1.89}, {"member": "a dangling bond on N, backed by three Ga (built at H167), 0.9 Å into the GaN from interface 2: N11, 0.0 Å from the defect's centre, with bonds to three Ga and one Hf", "HSE06": -1.86, "r²SCAN": -1.85, "PBEsol": -1.68}], "agreement": {"margin": 0.1, "all methods": {"on_each_member's_sign": {"agree": 2, "disagree": 0}, "on_each_pair's_order": {"agree": 1, "disagree": 0}}, "r²SCAN against HSE06": {"on_each_member's_sign": {"agree": 2, "disagree": 0}, "on_each_pair's_order": {"agree": 1, "disagree": 0}, "mean_difference": 0.03, "mean_absolute_difference_as_percent_of_the_mean_size": 1.5, "mean_absolute_difference_in_changes_between_members_as_percent_of_their_mean_size": 17.4}, "PBEsol against HSE06": {"on_each_member's_sign": {"agree": 2, "disagree": 0}, "on_each_pair's_order": {"agree": 1, "disagree": 0}, "mean_difference": 0.19, "mean_absolute_difference_as_percent_of_the_mean_size": 9.6, "mean_absolute_difference_in_changes_between_members_as_percent_of_their_mean_size": 8.7}}}]}